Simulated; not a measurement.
{"formula": "ScPt2", "space_group": "Pnma", "property": "orbital make-up of the electronic states", "method": {"name": "r²SCAN, with Löwdin's projections of the states", "program": "our DFT code", "known_error": "In our tests on 61 crystals, our DFT code and VASP agreed within 0.05 eV on a centre and 1 point on a share nine times in ten, but another choice of orbitals often changes a share by 10 to 60% of itself, and typically moves a centre by 0.1 eV, or by 0.3 for an early metal's d and 0.7 for a metal's p."}, "notes": ["Our DFT code projects the states on free atoms' orbitals, made orthogonal by Löwdin's method, and our own script averages over energy, so counts and shares are approximate.", "A shell's centre is the mean energy of the middle 80% of its filled states, over all its element's atoms, and its marks are the means around their 10% and 90% points. Its count includes its share of the bonds, so a formally empty shell has one too.", "Energies are from the Fermi level, and states are counted down to −12 eV, or −17 for Sc 3d. A shell may have gaps between its marks, so its centre is a mean and needn't be a level. Weight in a distant band can pull a mark far out, and the centre too.", "Densities of states are of both spins, and are converged to about 5%, except beside narrow peaks and in dips. Those at the Fermi level are averaged over about 0.1 eV, so beside a steep edge they take in its tail.", "The rest of the states lies in shells that aren't named, such as most elements' outer s, or in no orbital, as between the atoms. Most metals' empty p shells aren't projected on, so their neighbours' counts and shares take in part of that weight.", "The d shell of Sc is wide enough to take in part of the neighbours' states, so its weight in the filled states and at the Fermi level can be too high.", "These states are calculated without spin–orbit coupling, which would split Pt 5d."], "structure": {"cell": {"a": 5.598, "b": 4.077, "c": 8.624}, "sites": [["Sc", "4c", 0.1532, 0.25, 0.104], ["Pt", "4c", 0.1058, 0.25, 0.7633], ["Pt", "4c", 0.1395, 0.25, 0.425]], "relaxed_in": "r²SCAN", "starting_structure": "a calculated one from the Alexandria database"}, "values": {"filled_shells": {"Sc 3d": {"electrons_per_atom": 1.8, "centre_eV": -3.12, "lower_mark_eV": -5.6, "upper_mark_eV": -0.6}, "Pt 5d": {"electrons_per_atom": 9.0, "centre_eV": -3.46, "lower_mark_eV": -5.4, "upper_mark_eV": -1.5}}, "states_at_the_fermi_level_per_eV_per_atom": 0.34, "mean_states_per_eV_per_atom_in_ranges_from_the_fermi_level": {"−1.5 to 0 eV": 0.55, "−0.3 to 0 eV": 0.38, "0 to 0.3 eV": 0.36, "0 to 1.5 eV": 0.45}, "shares_at_the_fermi_level_percent": {"Pt 5d": 37, "Sc 3d": 30, "the rest": 33}, "states_at_the_fermi_level_per_eV_per_atom_of_its_element": {"Sc 3d": 0.31, "Pt 5d": 0.19}}, "ground_state": {"method": "r²SCAN", "program": "our DFT code", "energy_above_hull_meV_per_atom": 35, "magnetic_order": "none"}, "notes_on_the_results": {"notes": ["Within 1.5 eV of the Fermi level the density of states, per eV and atom and averaged over about 0.1 eV, is highest (0.99) at the lower end of that range. Within 1.5 eV of the Fermi level it is lowest (0.19) at +0.90 eV.", "The remaining notes are on the crystal's structure and ground state.", "The crystal lies 35 meV per atom above another structure of this formula, one from Alexandria in space group I4_1/amd."]}, "run_times": {"this_property": ["Our DFT code, r²SCAN single point with density of states (12 atoms, 252 k-points, 1,536-point k-mesh for the density of states): 55 s on 16 vCPUs (Intel Xeon)."]}}